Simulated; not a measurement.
{"formula": "Mg7(HPO4)4(PO4)2", "space_group": "P-1", "property": "relaxed structure and formation energy", "method": {"name": "r²SCAN", "program": "dft", "known_error": "On oxides and halides in our tests, it missed measured formation enthalpies by 0.07 eV per atom and volumes by 1% on average. Its competing phases and elements may have used any of our builds. Put on one zero, their energies agreed within 0.13 meV per atom in nine of ten, but about one magnetic run in fifty ended in another state."}, "notes": ["The hull is built from a list of measured and predicted phases of these elements, in the same method. Most of those were relaxed by a learned potential and then loosely by DFT, which in a few left the potential's cell as it was.", "A label such as Mg1 counts that element's sites, in the structure's order.", "The formation energy is relative to hcp Mg, H₂ molecules, black P (measured enthalpies usually start from red P or else from white P, which lies higher) and O₂ molecules.", "Our list of phases has no other structure of this formula, so none was compared.", "The gap in r²SCAN is typically 20 to 30% too narrow, by our tests."], "values": {"formation_energy_eV_per_atom": -2.559, "energy_above_hull_meV_per_atom": 0, "cohesive_energy_eV_per_atom": 5.24, "band_gap_eV": 6.06, "gap_is_direct": false, "least_direct_gap_eV": 6.16, "density_g_per_cm3": 2.97, "volume_Å3_per_atom": 10.15, "magnetic_order": "none", "dimensions_of_bonding": 3, "is_polar": false, "nearest_neighbours_Å": {"H–O": 1.01, "P–O": 1.51, "Mg–O": 2.0}, "neighbours": {"Mg1": "6 O (2 at 2.05, 2 at 2.13 and 2 at 2.24 Å) [MgO₆ octahedron, angles 86 to 94°]", "Mg2 and Mg4": "6 O at 2.03 to 2.20 Å [MgO₆ octahedron, angles 79 to 109°]", "Mg3": "5 O (1 at 2.00, 3 at 2.05 and 1 at 2.13 Å) [distorted MgO₅ trigonal bipyramid]", "H1": "2 O at 1.05 and 1.41 Å (171° apart)", "H2": "1 O at 1.01 Å, facing 1 O at 1.60 Å (O–H···O 177°)", "P1, P2 and P3": "4 O at 1.51 to 1.60 Å", "O1, O2, O4, O6, O7, O9, O10 and O11": "1 P at 1.52 to 1.54 Å and 2 Mg at 2.00 to 2.24 Å", "O3": "1 H at 1.41 Å, 1 P at 1.55 Å and 1 Mg at 2.05 Å", "O5 and O8": "1 H at 1.01 to 1.05 Å, 1 P at 1.59 to 1.60 Å and 1 Mg at 2.05 to 2.08 Å", "O12": "1 P at 1.51 Å and 1 Mg at 2.03 Å"}, "shortest_distances_of_other_pairs_Å": {"Mg–Mg": 3.04}, "lowest_mixture_of_other_formulas": [{"formula": "Mg2P2O7·2H2O", "space_group": "P2_1/c", "share_of_atoms": 0.415, "formation_energy_eV_per_atom": -2.178, "structure_is_from": "the Materials Project"}, {"formula": "Mg3(PO4)2", "space_group": "P2_1/c", "share_of_atoms": 0.317, "formation_energy_eV_per_atom": -2.855, "structure_is_from": "the Materials Project"}, {"formula": "Mg2P2O7", "space_group": "P2_1/c", "share_of_atoms": 0.268, "formation_energy_eV_per_atom": -2.772, "structure_is_from": "the Materials Project"}], "energy_above_that_mixture_meV_per_atom": -7}, "measured": ["Measured at an unlisted temperature: a = 6.420 Å, b = 7.849 Å, c = 9.431 Å, α = 104.44°, β = 108.50° and γ = 101.19° (Assani et al., Acta Crystallographica E, 2011; COD 2230979). The relaxed volume is 0.1% smaller. In the measured cell, the relaxed fractional coordinates put every atom but H within 0.03 Å of its measured place, and every H within 0.21 Å. A measured place of H is often rough, above all where it was found with X-rays, which hardly see H and put it too near the atom that it is bonded to.", "Measured: volume 10.16 Å³/atom (296 K, diffraction)."], "structure": {"cell": {"a": 6.425, "b": 7.84, "c": 9.431, "alpha": 104.58, "beta": 108.54, "gamma": 101.08}, "sites": [["Mg", "1a", 0, 0, 0], ["Mg", "2i", 0.0534, 0.7108, 0.5142], ["Mg", "2i", 0.2762, 0.8088, 0.2848], ["Mg", "2i", 0.3839, 0.4574, 0.1097], ["H", "2i", 0.1775, 0.875, 0.8064], ["H", "2i", 0.3657, 0.4192, 0.5621], ["P", "2i", 0.0891, 0.5815, 0.8281], ["P", "2i", 0.2276, 0.1465, 0.777], ["P", "2i", 0.4104, 0.2328, 0.372], ["O", "2i", 0.0193, 0.1762, 0.6622], ["O", "2i", 0.059, 0.5456, 0.6536], ["O", "2i", 0.1094, 0.7866, 0.9048], ["O", "2i", 0.1236, 0.5398, 0.1641], ["O", "2i", 0.2006, 0.9321, 0.7211], ["O", "2i", 0.2211, 0.1879, 0.9438], ["O", "2i", 0.2621, 0.05, 0.2408], ["O", "2i", 0.2672, 0.2976, 0.4753], ["O", "2i", 0.3073, 0.5382, 0.9144], ["O", "2i", 0.379, 0.7886, 0.5079], ["O", "2i", 0.4525, 0.2431, 0.7705], ["O", "2i", 0.4744, 0.385, 0.3078]], "relaxed_in": "r²SCAN", "before_relaxation": {"source": "a measured one from the Crystallography Open Database", "space_group": "P-1", "cell": {"a": 6.42, "b": 7.849, "c": 9.431, "alpha": 104.44, "beta": 108.5, "gamma": 101.19}, "sites": [["Mg", "1a", 0, 0, 0], ["Mg", "2i", 0.0532, 0.7124, 0.5154], ["Mg", "2i", 0.2778, 0.8092, 0.2853], ["Mg", "2i", 0.3835, 0.4561, 0.1095], ["H", "2i", 0.1828, 0.8852, 0.7896], ["H", "2i", 0.3505, 0.3935, 0.5515], ["P", "2i", 0.089, 0.5802, 0.8275], ["P", "2i", 0.2269, 0.1451, 0.7759], ["P", "2i", 0.4091, 0.2314, 0.3714], ["O", "2i", 0.0189, 0.1762, 0.6622], ["O", "2i", 0.0589, 0.5452, 0.6536], ["O", "2i", 0.1098, 0.7857, 0.9036], ["O", "2i", 0.124, 0.5398, 0.1649], ["O", "2i", 0.2013, 0.9333, 0.7203], ["O", "2i", 0.2208, 0.1877, 0.9431], ["O", "2i", 0.264, 0.0488, 0.2397], ["O", "2i", 0.2656, 0.295, 0.4728], ["O", "2i", 0.3069, 0.5385, 0.9145], ["O", "2i", 0.3803, 0.7888, 0.5085], ["O", "2i", 0.4517, 0.2446, 0.7703], ["O", "2i", 0.4733, 0.3827, 0.3064]]}}, "notes_on_the_results": {"notes": ["DFT reaches this structure both by itself and after a learned potential has taken the relaxation's first steps. No distortion of lower symmetry was looked for, except any that an order of spins or orbitals brings, so the crystal may be unstable against one.", "Through its 5 to 6 O, each Mg shares edges with 0 to 2 Mg, and corners with 0 to 4 Mg (Mg–O–Mg 112 to 117°) and 5 to 6 P. Through their 4 O, P1 and P2 each share corners with 7 Mg. Through its 4 O, P3 shares corners with 6 Mg.", "The relaxed crystal is itself among the listed phases, one from the Materials Project, and the Materials Project or the COD lists a sample in its space group.", "No moments survive from a start with parallel spins.", "The band gap is indirect, from the zone-boundary point k = (0.5, 0, −0.5) to Γ. The least direct gap lies at Γ. Here k is in the reciprocal axes of the conventional cell."]}, "run_times": {"relaxation_and_ground_state": ["The learned potential PET-MAD, first guess at the structure, which DFT may not use (41 atoms): 15 s on 4 vCPUs (Intel Xeon).", "r²SCAN single point, 3 runs (41 atoms): from 16 s to 21 s (both of those: 36 k-points, spin-polarised) on 16 vCPUs (AMD EPYC), summing to 54 s.", "r²SCAN relaxation, 2 runs (41 atoms): 12 s (18 k-points, 7 steps) and 21 s (36 k-points, 6 steps) on 16 vCPUs (AMD EPYC).", "r²SCAN single point with band energies, 2 runs (41 atoms, 36 k-points): 11 s (bands at 22 k-points) and 28 s (bands at 105 k-points) on 16 vCPUs (AMD EPYC).", "Together these used 35 vCPU-minutes."]}}